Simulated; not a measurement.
{"formula": "Li4Ce3Ge4", "space_group": "Immm", "property": "a calculation that gave no result", "of": {"calculation": "small strains"}, "method": {"name": "small strains, for the crystal as relaxed in r²SCAN", "program": "The DFT code for the ground state"}, "notes": ["The remaining notes are on the crystal's structure and ground state.", "r²SCAN leaves the 4f electron of trivalent Ce at the Fermi level, which can make an insulator a metal. A partly filled 4f shell has several states in r²SCAN, and a calculation can end in one that is up to 0.1 eV per atom above the lowest.", "r²SCAN can give a metal moments that are too large, or that the real one lacks, and can choose the wrong order."], "caution": "The crystal's structure or ground state is in some doubt; see the notes after the results.", "structure": {"cell": {"a": 4.458, "b": 6.872, "c": 14.715}, "sites": [["Li", "8l", 0, 0.3102, 0.3291], ["Ce", "2a", 0, 0, 0], ["Ce", "4j", 0.5, 0, 0.3672], ["Ge", "4h", 0, 0.1831, 0.5], ["Ge", "4i", 0, 0, 0.213]], "relaxed_in": "r²SCAN", "starting_structure": "a measured one from the Crystallography Open Database"}, "ground_state": {"method": "r²SCAN", "program": "dft", "energy_above_hull_meV_per_atom": 0, "magnetic_order": "antiferromagnetic", "kind_of_order_is_decided_in_this_method": false}, "notes_on_the_results": {"notes": ["A strained cell's electrons did not reach self-consistency.", "The remaining notes are on the crystal's structure and ground state.", "The magnetic order is undecided, since the lowest states are too close to rank with confidence.", "The magnetic order is in doubt, since the runs that ranked the orders may have filled the orbitals differently.", "In its magnetic order, a distortion shifts atoms by up to 0.02 Å, which is averaged out in the structure that is given."]}, "run_times": {"this_calculation": ["r²SCAN relaxation in a fixed cell for the elastic constants, with its SCF unconverged, 13 runs (22 atoms, 6×6×6 k-mesh, spin-polarised): 12 to 28 min each on 16 vCPUs (AMD EPYC), summing to 3.8 h."]}}